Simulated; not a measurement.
{"formula": "HoAgTe2", "space_group": "P-42_1m", "property": "Raman spectrum", "method": {"name": "harmonic modes at Γ, from force constants by displacements in r²SCAN+rVV10, and Born charges and Raman tensors by perturbation theory in r²SCAN, with Placzek's formula for a powder's areas at 532 nm and 300 K, off resonance", "program": "Our DFT code, with our own scripts for the modes, their symmetries and their areas", "known_error": "In our tests on 40 insulators, half of 110 measured Raman lines were met within 1.4%, and nine in ten within 7%; the line of largest area was the one that is measured strongest in 8 of 10 crystals (whose spectra we took from memory), and no efficiency was set against a measured one."}, "notes": ["Strongest means of largest area. Widths aren't calculated, and a narrow line may stand taller.", "Only a few kinds of bond are examined in naming a mode's motion, so it may also stretch others.", "Our tests of these vibrations against measurement had no crystal with a partly filled 4f shell in the core.", "Stability away from Γ wasn't calculated.", "The values leave out spin–orbit coupling.", "The remaining notes are on the crystal's structure and ground state.", "Ho is calculated as trivalent, with its 4f electrons held in the core, so their moment and levels are left out. Its PAW file is pslibrary's, regenerated with an added f projector that was set by agreement with VASP.", "r²SCAN+rVV10 puts Cu's and Ag's filled d levels too high, so such a compound's gap is typically 0.6 to 1.1 eV too narrow, and can close.", "The ground state's values with spin–orbit coupling are our DFT code's without it, plus the changes that VASP finds in r²SCAN, since our DFT code can't add it with our PAW files that hold 4f electrons in the core."], "caution": "Some of these results are doubtful; see the notes after them.", "values": {"lines_allowed_by_symmetry": 14, "strongest_line_cm-1": 130, "strongest_line_percent_of_area": 50, "strongest_line_efficiency_1e-9_per_cm_per_sr": 2700, "total_efficiency_1e-9_per_cm_per_sr": 5500, "lines": [{"frequency_cm-1": 39, "symmetry": "E", "area_percent_of_strongest": null, "kinetic_energy_and_motion": "Ag 42%, Ho 29%, Te 29%"}, {"frequency_cm-1": 40, "symmetry": "B1", "area_percent_of_strongest": null, "kinetic_energy_and_motion": "Ag 66%, Te 34%"}, {"frequency_cm-1": 56, "symmetry": "A1", "area_percent_of_strongest": 3, "kinetic_energy_and_motion": "Ho 66%, Te 34%"}, {"frequency_cm-1": 68, "symmetry": "E", "area_percent_of_strongest": "<1", "kinetic_energy_and_motion": "Ag 79%, Te 19%"}, {"frequency_cm-1": 76, "symmetry": "B2", "area_percent_of_strongest": 10, "kinetic_energy_and_motion": "Ag 75%, Ho 20%"}, {"frequency_cm-1": 84, "symmetry": "B1", "area_percent_of_strongest": "<1", "kinetic_energy_and_motion": "Te 66%, Ag 34%; stretches Ag–Te"}, {"frequency_cm-1": 103, "symmetry": "E", "area_percent_of_strongest": 62, "kinetic_energy_and_motion": "Ho 58%, Te 38%"}, {"frequency_cm-1": 113, "symmetry": "E", "area_percent_of_strongest": 5, "kinetic_energy_and_motion": "Te 53%, Ag 36%; stretches Ag–Te"}, {"frequency_cm-1": 117, "symmetry": "B2", "area_percent_of_strongest": 1, "kinetic_energy_and_motion": "Te 50%, Ho 47%; stretches Ho–Te"}, {"frequency_cm-1": 128, "symmetry": "E", "area_percent_of_strongest": 1, "kinetic_energy_and_motion": "Te 45%, Ho 40%, Ag 15%"}, {"frequency_cm-1": 130, "symmetry": "A1", "area_percent_of_strongest": 100, "kinetic_energy_and_motion": "Te 68%, Ho 32%; stretches Ho–Te"}, {"frequency_cm-1": 133, "symmetry": "A1", "area_percent_of_strongest": 8, "kinetic_energy_and_motion": "Te 98%; stretches Ho–Te"}, {"frequency_cm-1": 144, "symmetry": "E", "area_percent_of_strongest": 9, "kinetic_energy_and_motion": "Te 68%, Ho 29%; stretches Ho–Te"}, {"frequency_cm-1": 154, "symmetry": "B2", "area_percent_of_strongest": "<1", "kinetic_energy_and_motion": "Te 98%; stretches Ho–Te"}], "optical_modes_by_where_symmetry_allows_them": {"Raman": "3A1 + 2B1", "Raman and infrared": "3B2 + 6E", "neither Raman nor infrared": "A2"}, "mean_electronic_permittivity": 9.92}, "structure": {"cell": {"a": 7.072, "c": 4.604}, "sites": [["Ag", "2a", 0, 0, 0], ["Ho", "2c", 0, 0.5, 0.1961], ["Te", "4e", 0.2028, 0.7028, 0.7096]], "relaxed_in": "r²SCAN+rVV10", "starting_structure": "a calculated one from the Materials Project"}, "ground_state": {"method": "r²SCAN+rVV10", "program": "our DFT code", "energy_above_hull_meV_per_atom": 0, "magnetic_order_without_4f_moments": "none"}, "notes_on_the_results": {"notes": ["Its lines under 50 cm⁻¹ aren't counted among the strongest, in the shares or in the efficiencies. They lie close to the laser's own line, and their areas go nearly as the inverse square of an unsure frequency. As calculated, and in percent of the strongest line above 50 cm⁻¹, those areas are 154 at 39 and 3 at 40 cm⁻¹.", "In the vibration at 130 cm⁻¹, with the largest move of an atom taken as 0.1 Å, the first-order changes of length include +0.04 Å for Ag–Te (2.87 Å long) and −0.13 to +0.15 Å for Ho–Te (3.00 to 3.11 Å long, and changing most at 3.02).", "With a least direct gap of only 1.09 eV in r²SCAN+rVV10, the Raman strengths are rough, and in our test a gap of 1.2 eV gave ZnO the wrong strongest line. They grow fast as a gap narrows, so any error in the gap shows in them, and a laser of 2.33 eV that is near the real gap, or above it, gives other strengths, by resonance.", "Polar modes are given at their transverse frequencies, with only the Raman area that is scattered within about 15 cm⁻¹ of those. Their longitudinal and oblique waves scatter at other frequencies, up to 169 cm⁻¹, and are left out of the lines, the total and the shares.", "The remaining notes are on the crystal's structure and ground state.", "Learned potentials relaxed some other structures of this formula and put them higher, and DFT didn't calculate them, so one may still be lower."]}, "run_times": {"this_property": ["Our DFT code, r²SCAN+rVV10 finite-difference Γ-point phonons with their ground state (8 atoms, 90 k-points): 2.1 min on 16 vCPUs (AMD EPYC).", "Our DFT code, r²SCAN DFPT permittivity and Born charges with their ground state (8 atoms, 90 k-points, 1,400-point k-mesh for the field's response in a reduced basis): 2.3 min on 16 vCPUs (AMD EPYC).", "Our DFT code, r²SCAN DFPT Raman tensors and χ⁽²⁾ with their ground state (8 atoms, 80 k-points, 640-point k-mesh for the field's response in a reduced basis): 16 min on 16 vCPUs (AMD EPYC).", "Together these used 5.4 vCPU-hours."]}}